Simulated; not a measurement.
{"formula": "Bi2S3", "space_group": "C2/m", "property": "surface energy and band edges", "of": {"face": "(1 0 0)", "termination": "S, with S at 0.50 Å and Bi at 0.72 Å beneath it as cut"}, "method": {"name": "r²SCAN+rVV10 on a slab, with HSE06 for the band edges that are marked so", "program": "dft", "known_error": "In our tests on ten faces, ionisation energies were on average 0.4 eV off in HSE06 and 0.8 in r²SCAN, and up to 1.1 and 1.7 too low (MgO), and seven faces' affinities 0.3 and 0.4 eV off on average, and up to 0.9 and 1.2; the surface energy is untested."}, "notes": ["The cut breaks 8.9 Bi–S (2.72 to 2.77 Å) bonds per nm², for the two new faces together.", "The slab is bare and stoichiometric. A learned potential (PET-OMat) chose its cut and starting positions, from which r²SCAN+rVV10 relaxed it, with its middle held. A reconstruction may have been missed.", "The remaining notes are on the crystal's structure and ground state.", "The ground state's two gaps alone don't show whether spin–orbit coupling has inverted the bands.", "Without spin–orbit coupling, the gap in r²SCAN+rVV10 of a compound of Pb, Bi or Po can be far wider than the real one, as it is in PbTe and Bi₂Te₃.", "With spin–orbit coupling a gap in r²SCAN+rVV10 is usually too narrow, unless the bands are inverted, so it needn't be nearer the real one than the gap without."], "caution": "Some of these results are doubtful; see the notes after them.", "values": {"surface_energy_J_per_m2": 0.49, "ionisation_energy_eV": 5.94, "electron_affinity_eV": 5.05, "ionisation_energy_hse06_eV": 6.12, "electron_affinity_hse06_eV": 4.95, "gap_at_face_eV": 0.89, "tensile_surface_stress_averaged_over_directions_N_per_m": 0.4, "outer_atoms_move_out_from_slab_middle_A": {"S": 0.27}}, "structure": {"cell": {"a": 17.387, "b": 4.026, "c": 11.217, "beta": 95.25}, "sites": [["Bi", "4i", 0.1507, 0, 0.467], ["Bi", "4i", 0.1637, 0, 0.0784], ["Bi", "4i", 0.4804, 0, 0.202], ["S", "2a", 0, 0, 0], ["S", "4i", 0.0321, 0, 0.6459], ["S", "4i", 0.2947, 0, 0.3913], ["S", "4i", 0.3234, 0, 0.0865], ["S", "4i", 0.3633, 0, 0.7447]], "relaxed_in": "r²SCAN+rVV10", "starting_structure": "a calculated one from the Alexandria database", "slab": {"atoms": 45, "thickness_A": 26.0, "surface_cell": {"a": 4.03, "b": 11.22, "gamma": 90.0}}}, "ground_state": {"method": "r²SCAN+rVV10", "program": "dft", "energy_above_hull_meV_per_atom": 32, "magnetic_order": "none"}, "notes_on_the_results": {"notes": ["The values leave out spin–orbit coupling, which takes the crystal's gap from 0.89 to 0.39 eV, and can move both band edges. If it inverts the bands, the real face may have states that cross the gap.", "Another cut of this face, which the learned potential puts about as low or lower, wasn't calculated to the end or failed a check.", "The remaining notes are on the crystal's structure and ground state.", "The crystal lies 32 meV per atom above another structure of this formula, a measured one (COD 9003474) in space group Pnma."]}, "run_times": {"this_property": ["The learned potential PET-OMat, first guess at the structure, which DFT may not use (15 atoms): 9 s on 4 vCPUs (AMD EPYC).", "The learned potential PET-OMat, screening and relaxations of candidate slabs, 3 runs (at most 128 atoms): from 46 s (1 face) to 6.3 min (15 faces) on 16 vCPUs (AMD EPYC), summing to 9.2 min.", "r²SCAN+rVV10 relaxation in a fixed cell, 9 runs (cell with vacuum): from 11 s (15 atoms, 8 k-points, 6 steps) to 49 s (45 atoms, 8 k-points, 7 steps) on 16 vCPUs (AMD EPYC), summing to 4.6 min.", "r²SCAN+rVV10 single point, 16 runs: from 11 s (15 atoms, 28 k-points, cell with vacuum) to 2.2 min (30 atoms, 98 k-points, cell with vacuum) on 16 vCPUs (AMD EPYC), summing to 6.9 min.", "r²SCAN+rVV10 single point, 6 runs: from 15 s (15 atoms, 30 k-points) to 33 s (30 atoms, 6 k-points, cell with vacuum) on 4 vCPUs (AMD EPYC), summing to 2.4 min.", "r²SCAN+rVV10 single point with band energies, 5 runs: from 8 s (15 atoms, 60 k-points, bands at 1 k-point) to 58 s (30 atoms, 28 k-points, bands at 35 k-points, cell with vacuum) on 16 vCPUs (AMD EPYC), summing to 3.4 min.", "r²SCAN+rVV10 single point with band energies (15 atoms, 25 k-points, bands at 1 k-point): 22 s on 4 vCPUs (AMD EPYC).", "HSE06 single point with band energies (15 atoms, 60 k-points, bands at 3 k-points): 34 s on 32 vCPUs (AMD EPYC).", "HSE06 single point, 3 runs (cell with vacuum): from 42 s (15 atoms, 8 k-points) to 57 s (30 atoms, 6 k-points) on 16 vCPUs (AMD EPYC), summing to 2.5 min.", "Together these used 7.6 vCPU-hours.", "These runs were for 6 cuts of its faces together."]}}